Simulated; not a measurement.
{"formula": "La2Au6Ge3", "space_group": "P-62m", "property": "plasma frequency and Fermi velocity", "method": {"name": "r²SCAN", "program": "Our DFT code and BoltzTraP2 26.3.1", "known_error": "In our tests on 28 metals, its plasma frequencies missed the measured ones by 13% in the median and were mostly too high, most of all in the magnets Fe and FeSn, at 1.7 and 2.6 times the measured."}, "notes": ["BoltzTraP2 interpolated the bands from 209 irreducible k-points. The sums over the Fermi surface are at 300 K, without spin–orbit coupling. The plasma frequency is Drude's, unscreened. All electrons are taken to have one mean free path λ, which isn't calculated. Correlations that make electrons heavier are left out."], "values": {"plasma_frequency_eV": 3.44, "rms_fermi_velocity_1e5_m_per_s": 4.87, "resistivity_times_mean_free_path_1e-16_ohm_m2": 21.3, "lowest_plasma_frequency_eV": 2.83, "highest_plasma_frequency_eV": 4.41, "resistivity_times_mean_free_path_along_best_axis_1e-16_ohm_m2": 14.2, "resistivity_times_mean_free_path_along_worst_axis_1e-16_ohm_m2": 28.5}, "structure": {"cell": {"a": 7.796, "c": 4.483}, "sites": [["La", "2c", "1/3", "2/3", 0], ["Au", "3f", 0.2078, 0, 0], ["Au", "3g", 0.6767, 0, 0.5], ["Ge", "3g", 0.3527, 0, 0.5]], "relaxed_in": "r²SCAN", "starting_structure": "a calculated one from the Alexandria database"}, "ground_state": {"method": "r²SCAN", "program": "our DFT code", "energy_above_hull_meV_per_atom": 18, "magnetic_order": "none"}, "repeats": [{"of": "a sum over the Fermi surface", "report": ["Fermi surface at 300 K, on the structure that our DFT code relaxed, by BoltzTraP2 on VASP's bands in r²SCAN without spin–orbit coupling.", "The plasma frequency is 2.85 eV in the ab plane and 4.41 along c, with a root mean square of 3.45. The root-mean-square velocity is 4.88 × 10⁵ m/s. On its own k-mesh and at 300 K, this sum has 0.41 states per eV and atom at the Fermi level.", "With one mean free path for all electrons, the resistivity times that path is 28.2 × 10⁻¹⁶ Ω m² in the ab plane and 14.2 along c, with a harmonic mean of 21.2.", "Each run chooses its own uniform k-mesh, which here has 3,024 points, so part of any difference from another run may be the mesh's."], "run_times": {"this_calculation": ["BoltzTraP2, band interpolation and Boltzmann transport, 3 runs (11 atoms, 7 bands): from 4 s (96 irreducible k-points) to 5 s (42 irreducible k-points) on 4 vCPUs (AMD EPYC), summing to 13 s."]}}], "notes_on_the_results": {"notes": ["The plasma frequency is 2.83 eV in the ab plane and 4.41 along c, with a root mean square of 3.44. On their own k-mesh, these sums have 0.41 states per eV and atom at the Fermi level.", "The resistivity times λ is 28.5 × 10⁻¹⁶ Ω m² in the ab plane and 14.2 along c, with a harmonic mean of 21.3."]}, "run_times": {"this_property": ["Our DFT code, r²SCAN single point with band energies (11 atoms, 225 k-points, bands at 42 k-points): 30 s on 4 vCPUs (AMD EPYC).", "Our DFT code, r²SCAN single point with band energies, 4 runs (11 atoms, 225 k-points): from 14 s (bands at 96 k-points) to 46 s (bands at 320 k-points) on 16 vCPUs (AMD EPYC), summing to 2.1 min.", "BoltzTraP2, band interpolation and Boltzmann transport, 3 runs (11 atoms, 7 bands): from 3 s (42 irreducible k-points) to 4 s (209 irreducible k-points) on 4 vCPUs (AMD EPYC), summing to 10 s.", "Together these used 37 vCPU-minutes."]}}